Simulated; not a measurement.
{"material": "amorphous Zr₀.₆Ba₀.₄O₁.₆ on 4H-SiC", "family": "amorphous insulators on GaN and silicon carbide", "design": {"channel": "4H-SiC", "host": "Zr", "guest": "Ba", "share": 0.4, "nitrogen": 0}, "what": "one cell of amorphous Zr₀.₆Ba₀.₄O₁.₆", "formula": "Ba15Zr22O59", "method": "Quenched from the melt with the learned potential PET-MAD, which also gave the vibrations, and relaxed with its cell in r²SCAN (our DFT code). The gap with vibrations is from one snapshot, so its difference from the gap at rest is noisy. A gap is at Γ. It passes over one filled level for every 20 anions, and up to as many empty ones that are spread over fewer than ten atoms. The optical permittivity is from r²SCAN in VASP.", "check_against_measurements": {"summary": "Barriers for holes were compared with 18 photoemission values from three groups, mostly of simple oxides on GaN. A change of insulator within one group's values was 0.63 eV off, against 1.03 eV for predicting no change, but among the metal oxides alone it was hardly better than predicting no change. Barriers for electrons failed the same check (1.6 eV off, no better than no change), and oxynitrides, the interface's own dipole and the other properties are unchecked.", "properties": {"barrier for holes": {"bar": "missed, with an error in a change of 0.63 eV, where 0.5 was allowed and predicting no change gives 1.03", "least_change_taken_as_resolved": "0.65 eV"}}, "failed": {"barrier for electrons": "an error in a change of 1.63 eV, against a bar of 0.50 and 1.60 for predicting no change"}}, "known_limit": "Against 12 measured cases on GaN and SiC, ten of this method's conduction edges were within about 0.8 eV, as often high as low. MgO's was about 3 eV too low, and that of an oxide of Al and Ti 1.5 eV too high. So a change in the barrier for electrons between insulators was no better than predicting none.", "caveats": ["By our own rule, a cell is partly crystallised if its cations' strongest Bragg peak is over half a perfect crystal's. Glassy ones have 0.15 to 0.4 of it, and some lie between.", "The hybrid's gaps of these glasses can miss those of real films by about 2 eV either way. Silica's is 9.9 eV against a measured 8.9 (Afanas'ev and Stesmans, 2000), and MgO's barriers on GaN are 2.3 eV for holes and 0.1 for electrons, against a measured 1.2 and 2.8 (Supardan and colleagues, 2019)."], "quench_ps": 13.8, "partly_crystallised": false, "density_g_cm3": 4.979, "optical_permittivity_zz": 3.705, "gap_ev": {"r2scan": 4.068, "hse06": 4.974, "dielectric_dependent_pbe0": 5.894, "dielectric_dependent_pbe0_with_vibrations": 5.645}, "cations": {"Ba": {"anions_around": 6.4, "median_bond_angstrom": 2.75}, "Zr": {"anions_around": 5.818, "median_bond_angstrom": 2.093}}, "largest_force_left_ev_angstrom": 0.063, "structure_from_learned_potential": {"lattice_angstrom": [[11.975, 0.0, 0.0], [0.0, 11.975, 0.0], [0.0, 0.0, 11.975]], "sites_fractional": [["O", 0.8008, 0.5477, 0.1785], ["O", 0.9189, 0.1329, 0.0354], ["Ba", 0.6357, 0.4193, 0.4372], ["Ba", 0.3986, 0.4877, 0.9929], ["O", 0.4299, 0.9069, 0.7831], ["Zr", 0.3365, 0.8342, 0.3496], ["O", 0.5405, 0.5723, 0.1956], ["O", 0.0561, 0.3281, 0.1684], ["Zr", 0.0259, 0.8413, 0.1569], ["Ba", 0.4046, 0.67, 0.5911], ["O", 0.0655, 0.7416, 0.4945], ["Zr", 0.3722, 0.1644, 0.4093], ["O", 0.0357, 0.1618, 0.3687], ["Ba", 0.601, 0.2651, 0.8874], ["Zr", 0.2341, 0.3044, 0.187], ["O", 0.5312, 0.9026, 0.0252], ["Ba", 0.3526, 0.0496, 0.1021], ["O", 0.9507, 0.7461, 0.2781], ["O", 0.7507, 0.8495, 0.3606], ["O", 0.7625, 0.6135, 0.4283], ["Zr", 0.7796, 0.9965, 0.7316], ["O", 0.4723, 0.7304, 0.3722], ["Zr", 0.6732, 0.5839, 0.0767], ["Zr", 0.3553, 0.0563, 0.7303], ["Zr", 0.1485, 0.8569, 0.5889], ["O", 0.9315, 0.8416, 0.0278], ["Ba", 0.0857, 0.1824, 0.5895], ["O", 0.6935, 0.8882, 0.8409], ["O", 0.1202, 0.7659, 0.7345], ["O", 0.2024, 0.994, 0.6841], ["O", 0.2979, 0.835, 0.5185], ["O", 0.2594, 0.2566, 0.4694], ["Ba", 0.8502, 0.0312, 0.4189], ["Zr", 0.404, 0.5716, 0.3018], ["Zr", 0.1695, 0.5901, 0.7898], ["Zr", 0.8099, 0.3335, 0.6803], ["O", 0.416, 0.0736, 0.5622], ["Ba", 0.8941, 0.7549, 0.8334], ["O", 0.3662, 0.2189, 0.2479], ["O", 0.862, 0.1624, 0.6898], ["Zr", 0.568, 0.1489, 0.5926], ["Zr", 0.2212, 0.2562, 0.8698], ["Ba", 0.6625, 0.7991, 0.5383], ["Zr", 0.2326, 0.7165, 0.0708], ["O", 0.6788, 0.0262, 0.5878], ["O", 0.7492, 0.4997, 0.702], ["O", 0.0674, 0.2053, 0.8524], ["O", 0.1013, 0.6665, 0.1497], ["O", 0.2851, 0.2899, 0.0315], ["O", 0.5365, 0.6872, 0.9848], ["O", 0.2705, 0.2195, 0.7155], ["O", 0.3057, 0.4593, 0.2098], ["O", 0.2973, 0.0961, 0.8919], ["O", 0.8384, 0.3267, 0.8531], ["Zr", 0.5447, 0.823, 0.8683], ["Ba", 0.3569, 0.3865, 0.6284], ["O", 0.5269, 0.2292, 0.4484], ["O", 0.2688, 0.6627, 0.3602], ["Zr", 0.6372, 0.553, 0.8137], ["O", 0.3662, 0.7057, 0.1637], ["O", 0.2976, 0.0141, 0.364], ["O", 0.7356, 0.1085, 0.8758], ["O", 0.1636, 0.1281, 0.19], ["Zr", 0.5205, 0.7845, 0.1466], ["O", 0.0428, 0.5333, 0.3963], ["O", 0.8413, 0.1975, 0.2619], ["O", 0.6593, 0.2926, 0.6242], ["O", 0.8316, 0.8619, 0.6506], ["O", 0.071, 0.9774, 0.4914], ["O", 0.1677, 0.8506, 0.2879], ["O", 0.2347, 0.5646, 0.6443], ["O", 0.6867, 0.7507, 0.1562], ["O", 0.6169, 0.458, 0.9794], ["O", 0.445, 0.9051, 0.2347], ["O", 0.4506, 0.5007, 0.4443], ["Ba", 0.9376, 0.4683, 0.991], ["Zr", 0.9838, 0.1697, 0.1872], ["O", 0.2609, 0.6515, 0.9227], ["O", 0.4998, 0.1558, 0.7451], ["O", 0.2276, 0.4261, 0.8411], ["Ba", 0.1192, 0.9581, 0.8766], ["O", 0.9208, 0.9962, 0.8272], ["Zr", 0.1009, 0.6725, 0.3481], ["Ba", 0.9436, 0.5885, 0.5819], ["Zr", 0.8996, 0.1662, 0.873], ["Ba", 0.9153, 0.3932, 0.3339], ["O", 0.5054, 0.4591, 0.7832], ["O", 0.178, 0.8692, 0.0605], ["O", 0.5765, 0.6973, 0.7464], ["O", 0.762, 0.6139, 0.9314], ["Ba", 0.7586, 0.9708, 0.0466], ["O", 0.986, 0.9886, 0.2299], ["O", 0.9088, 0.3703, 0.5579], ["Zr", 0.7901, 0.7046, 0.2938], ["Zr", 0.1301, 0.0247, 0.3361], ["O", 0.0102, 0.5633, 0.8139]]}, "structure_after_r2scan": {"lattice_angstrom": [[12.696, 0.109, -0.02], [0.109, 11.502, 0.609], [-0.02, 0.609, 11.477]], "sites_fractional": [["O", 0.7742, 0.5491, 0.2258], ["O", 0.9157, 0.179, 0.0265], ["Ba", 0.6479, 0.4403, 0.4124], ["Ba", 0.4133, 0.4856, 0.9972], ["O", 0.4432, 0.904, 0.7729], ["Zr", 0.3348, 0.8234, 0.3485], ["O", 0.5214, 0.562, 0.1924], ["O", 0.0668, 0.3419, 0.1579], ["Zr", 0.0126, 0.813, 0.1951], ["Ba", 0.439, 0.6371, 0.6157], ["O", 0.0745, 0.73, 0.5482], ["Zr", 0.3825, 0.1703, 0.3769], ["O", 0.0462, 0.1497, 0.3659], ["Ba", 0.5995, 0.2769, 0.8537], ["Zr", 0.2298, 0.3046, 0.1813], ["O", 0.5286, 0.9066, 0.0221], ["Ba", 0.3709, 0.0584, 0.0948], ["O", 0.9443, 0.7257, 0.3487], ["O", 0.7486, 0.8921, 0.3177], ["O", 0.7247, 0.6626, 0.4428], ["Zr", 0.7904, 0.0013, 0.7162], ["O", 0.4653, 0.7044, 0.3595], ["Zr", 0.669, 0.5807, 0.0947], ["Zr", 0.3641, 0.0614, 0.7199], ["Zr", 0.1884, 0.8257, 0.6191], ["O", 0.8746, 0.8033, 0.1204], ["Ba", 0.0926, 0.147, 0.5914], ["O", 0.7025, 0.9192, 0.8543], ["O", 0.1208, 0.7793, 0.7803], ["O", 0.227, 0.9771, 0.6927], ["O", 0.3292, 0.8233, 0.518], ["O", 0.2565, 0.272, 0.3774], ["Ba", 0.865, 0.038, 0.4212], ["Zr", 0.3963, 0.5556, 0.3104], ["Zr", 0.1524, 0.5972, 0.8054], ["Zr", 0.8097, 0.3125, 0.6574], ["O", 0.4175, 0.0843, 0.5446], ["Ba", 0.9132, 0.7691, 0.8869], ["O", 0.3862, 0.2301, 0.2053], ["O", 0.8758, 0.1466, 0.6228], ["Zr", 0.566, 0.1609, 0.5737], ["Zr", 0.2236, 0.2571, 0.8502], ["Ba", 0.6217, 0.8438, 0.4934], ["Zr", 0.2046, 0.6477, 0.1222], ["O", 0.6753, 0.0347, 0.5801], ["O", 0.746, 0.4563, 0.7609], ["O", 0.0928, 0.1673, 0.8485], ["O", 0.0785, 0.625, 0.2269], ["O", 0.2745, 0.3069, 0.0094], ["O", 0.5464, 0.6822, 0.9743], ["O", 0.2719, 0.2246, 0.686], ["O", 0.2833, 0.4853, 0.1936], ["O", 0.3117, 0.0977, 0.885], ["O", 0.9319, 0.3221, 0.7716], ["Zr", 0.5637, 0.8363, 0.8627], ["Ba", 0.2519, 0.4198, 0.5592], ["O", 0.5315, 0.2296, 0.4081], ["O", 0.2662, 0.6362, 0.383], ["Zr", 0.6444, 0.5637, 0.8316], ["O", 0.3413, 0.7261, 0.1604], ["O", 0.3058, 0.0142, 0.3381], ["O", 0.7693, 0.1674, 0.8176], ["O", 0.1712, 0.1359, 0.176], ["Zr", 0.5036, 0.7738, 0.1516], ["O", 0.0733, 0.4991, 0.4722], ["O", 0.8663, 0.2241, 0.2605], ["O", 0.6526, 0.2967, 0.6124], ["O", 0.8347, 0.8627, 0.6478], ["O", 0.1164, 0.9574, 0.4989], ["O", 0.1673, 0.835, 0.2988], ["O", 0.252, 0.6457, 0.6721], ["O", 0.6612, 0.7478, 0.1674], ["O", 0.6301, 0.4485, 0.9999], ["O", 0.4593, 0.9018, 0.2467], ["O", 0.4375, 0.4676, 0.4551], ["Ba", 0.8966, 0.4363, 0.9477], ["Zr", 0.9947, 0.1829, 0.1834], ["O", 0.2217, 0.5973, 0.9646], ["O", 0.5028, 0.1513, 0.7353], ["O", 0.1944, 0.4248, 0.7846], ["Ba", 0.1512, 0.9486, 0.8984], ["O", 0.9285, 0.991, 0.8325], ["Zr", 0.1064, 0.6544, 0.4063], ["Ba", 0.8906, 0.6286, 0.5987], ["Zr", 0.929, 0.1605, 0.8605], ["Ba", 0.9444, 0.4268, 0.3217], ["O", 0.5099, 0.4899, 0.7937], ["O", 0.1065, 0.7891, 0.0584], ["O", 0.6076, 0.7186, 0.7358], ["O", 0.7608, 0.6223, 0.95], ["Ba", 0.7364, 0.9684, 0.083], ["O", 0.0038, 0.9865, 0.222], ["O", 0.8376, 0.4156, 0.5173], ["Zr", 0.7862, 0.7262, 0.2935], ["Zr", 0.1427, 0.0144, 0.3311], ["O", 0.9964, 0.5806, 0.8169]]}, "run_times": ["r²SCAN and HSE06 on the channel's crystal in our DFT code (8 atoms): 8 s on 16 vCPUs (Intel Xeon).", "melt, quench and vibrations of the glass with PET-MAD, 6 runs (96 atoms): 1,383 to 2,391 s each on 4 vCPUs (AMD EPYC).", "r²SCAN relaxation of the glass in our DFT code, 6 runs (96 atoms): 155 to 1,213 s each on 16 vCPUs (Intel Xeon).", "levels of the glass in our DFT code, once with HSE06 and twice with dielectric-dependent PBE0, 6 runs (96 atoms): 317 to 532 s each on 16 vCPUs (Intel Xeon).", "melt and quench of the insulator on the channel with PET-MAD, 10 runs (271 atoms): 1,001 to 1,258 s each on 16 vCPUs (Intel Xeon).", "r²SCAN relaxation of the stack in our DFT code, 10 runs (367 atoms): 200 to 498 s each on 16 vCPUs (Intel Xeon)."]}